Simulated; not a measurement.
{"formula": "Ag2O3", "space_group": "Fdd2", "property": "phonon spectrum", "method": {"name": "harmonic phonons by finite displacements in r²SCAN", "program": "The DFT code for the forces and phonopy 4.13 for the interpolation, with our own scripts for the force constants and sums", "known_error": "In our tests of r²SCAN on insulators without moments, the highest optical frequency at Γ, without any longitudinal shift, was typically 1.3% from the measured one (91 crystals) and the entropy at 298 K 1.2% (62), with nine in ten within about 6 and 4%, but one soft polar mode was 30% too low."}, "notes": ["The force constants are from frozen waves at 5 distinct wavevectors, on a superlattice that is at least 7 Å across.", "The LO–TO splitting is from Born charges and ε∞ found by perturbation theory with r²SCAN.", "The optical frequencies at Γ are without the shift of the longitudinal modes.", "On a superlattice under 10 Å across the displacements may be off by 5% or more, since it has few of the long waves on which they rest.", "The sums over the modes are given whether or not the crystal survives to each temperature, and leave out anharmonicity and thermal expansion.", "An instability between the calculated wavevectors could be missed, as could a weak one to a uniform strain.", "The Debye temperature is that of a Debye spectrum with the same mean frequency, and can lie far from the usual one, which rests on the sound waves.", "The dispersion's lines are in the reciprocal axes of the conventional cell, and run from Γ up to the wave that doubles the primitive cell. A point with * is interpolated, which is least sure for the lowest branches, and can make a real mode imaginary. At ζ = 0 the longitudinal modes have their shift for that direction. On a superlattice under 10 Å across, a low mode with * can be off by half or more, as one was in our test of HfVGe.", "Wavevectors q are in the reciprocal axes of the conventional cell. After ≡ comes the shortest equivalent one.", "The remaining notes are on the crystal's structure and ground state.", "In our tests on oxides and fluorides of Cu or Ag that is beyond divalent, the gap in r²SCAN was typically 45 to 65% narrower than HSE06's, which may itself be too wide."], "values": {"has_imaginary_modes": false, "highest_frequency_cm-1": 614, "optical_frequencies_at_gamma_cm-1": [108, 126, 133, 158, 164, 185, 200, 219, 240, 249, 273, 325, 352, 365, 377, 479, 499, 506, 524, 532, 546, 546, 548, 554, 575, 577, 578], "highest_longitudinal_frequency_at_gamma_cm-1": 614, "frequencies_at_zone_boundary_cm-1": {"q = (1, 0, 0)": [66, 66, 93, 93, 125, 125, 158, 158, 164, 164, 201, 201, 280, 280, 352, 352, 378, 378, 485, 485, 516, 516, 521, 521, 557, 557, 575, 575, 590, 590], "q = (1/2, 1/2, 1/2)": [67, 94, 114, 119, 128, 133, 146, 155, 162, 187, 202, 212, 258, 281, 345, 365, 375, 379, 486, 502, 507, 524, 535, 541, 552, 555, 562, 569, 574, 584], "q = (0, 1, 0)": [67, 67, 77, 77, 121, 121, 156, 156, 177, 177, 230, 230, 265, 265, 343, 343, 371, 371, 496, 496, 521, 521, 528, 528, 556, 556, 564, 564, 588, 588], "q = (0, 0, 1) ≡ (1, 1, 0)": [71, 71, 116, 116, 134, 134, 135, 135, 168, 168, 198, 198, 271, 271, 366, 366, 370, 370, 495, 495, 503, 503, 538, 538, 563, 563, 567, 567, 576, 576]}, "dispersion_cm-1": {"(ζ, 0, 0)": {"ζ = 0": [0, 0, 0, 108, 126, 133, 158, 164, 186, 199, 219, 240, 249, 274, 325, 352, 365, 377, 479, 501, 506, 524, 532, 546, 547, 548, 554, 577, 578, 609], "ζ = 1/2*": [33, 45, 84, 97, 127, 132, 141, 141, 181, 202, 212, 215, 266, 277, 339, 351, 373, 377, 482, 491, 506, 522, 533, 537, 546, 553, 564, 577, 579, 604], "ζ = 1": [66, 66, 93, 93, 125, 125, 158, 158, 164, 164, 201, 201, 280, 280, 352, 352, 378, 378, 485, 485, 516, 516, 521, 521, 557, 557, 575, 575, 590, 590]}, "(0, ζ, 0)": {"ζ = 0": [0, 0, 0, 108, 126, 133, 159, 164, 185, 199, 219, 240, 250, 273, 325, 352, 365, 377, 479, 499, 506, 524, 532, 546, 546, 548, 554, 575, 577, 614], "ζ = 1/2*": [35, 38, 68, 95, 113, 133, 148, 167, 178, 205, 218, 234, 252, 274, 329, 353, 367, 375, 483, 504, 511, 521, 531, 537, 548, 557, 563, 571, 572, 607], "ζ = 1": [67, 67, 77, 77, 121, 121, 156, 156, 177, 177, 230, 230, 265, 265, 343, 343, 371, 371, 496, 496, 521, 521, 528, 528, 556, 556, 564, 564, 588, 588]}, "(0, 0, ζ)": {"ζ = 0": [0, 0, 0, 108, 126, 133, 158, 164, 185, 200, 219, 240, 249, 273, 325, 353, 365, 377, 480, 499, 506, 524, 542, 546, 546, 548, 554, 575, 578, 588], "ζ = 1/2*": [91, 96, 110, 122, 124, 124, 148, 156, 175, 178, 185, 220, 254, 287, 341, 369, 371, 383, 496, 497, 507, 517, 540, 542, 552, 558, 560, 568, 574, 579], "ζ = 1": [71, 71, 116, 116, 134, 134, 135, 135, 168, 168, 198, 198, 271, 271, 366, 366, 370, 370, 495, 495, 503, 503, 538, 538, 563, 563, 567, 567, 576, 576]}}, "density_of_states": {"bin_width_cm-1": 40, "percent_of_modes": [0, 4, 9, 13, 8, 6, 6, 1, 5, 8, 0, 0, 12, 15, 13, 0]}, "mean_frequency_cm-1": 339, "mean_frequency_by_element_cm-1": {"Ag": 194, "O": 435}, "debye_temperature_of_the_mean_frequency_K": 650, "widest_gap_cm-1": 96, "branch_groups": [{"branches": 12, "range_cm-1": [0, 240], "kinetic_energy_percent": {"Ag": 81, "O": 19}}, {"branches": 2, "range_cm-1": [248, 287], "kinetic_energy_percent": {"O": 67, "Ag": 33}}, {"branches": 4, "range_cm-1": [325, 383], "kinetic_energy_percent": {"O": 89, "Ag": 11}}, {"branches": 12, "range_cm-1": [479, 614], "kinetic_energy_percent": {"O": 90}}], "zero_point_energy_meV_per_atom": 63.0, "vibrational_free_energy_meV_per_atom": {"50 K": 63, "100 K": 61, "200 K": 51, "298 K": 33, "600 K": -58, "1000 K": -235}, "vibrational_entropy_J_per_K_mol_atoms": {"50 K": 1.6, "100 K": 5.7, "200 K": 13.9, "298 K": 20.9, "600 K": 36.0, "1000 K": 48.2}, "isochoric_heat_capacity_J_per_K_mol_atoms": {"50 K": 3.5, "100 K": 8.4, "200 K": 15.5, "298 K": 19.4, "600 K": 23.3, "1000 K": 24.3}, "isochoric_specific_heat_at_298_K_J_per_g_K": 0.368, "mean_on_site_force_constant_N_per_m": {"Ag": 356, "O": 198}, "rms_displacement_along_one_axis_at_298_K_Å": {"Ag": 0.073, "O": 0.088}, "rms_displacement_along_one_axis_at_0_K_Å": {"Ag": 0.034, "O": 0.056}, "rms_displacement_by_axis_at_298_K_Å": {"Ag": {"a": 0.068, "b": 0.066, "c": 0.084}, "O": {"a": 0.084, "b": 0.087, "c": 0.094}}}, "structure": {"cell": {"a": 10.495, "b": 12.902, "c": 3.695}, "sites": [["Ag", "16b", 0.1175, 0.2035, 0], ["O", "8a", 0, 0, 0.0864], ["O", "16b", 0.0173, 0.3323, 0.1199]], "relaxed_in": "r²SCAN", "starting_structure": "a measured one from the Crystallography Open Database"}, "ground_state": {"method": "r²SCAN", "program": "dft", "energy_above_hull_meV_per_atom": 86, "magnetic_order": "none"}, "notes_on_the_results": {"notes": ["The zone's boundary is listed only where a wave doubles the cell. The softest mode there has 79% of its kinetic energy on Ag and 21% on O, and moves the atoms mostly along c. O moves furthest."]}, "run_times": {"this_property": ["r²SCAN single point, 72 runs: from 12 s (10 atoms, 504 k-points) to 45 s (20 atoms, 252 k-points) on 16 vCPUs (AMD EPYC), summing to 38 min.", "r²SCAN DFPT permittivity and Born charges with their ground state (10 atoms, 192 k-points, 192-point k-mesh for the density and further k-points of its own for the field's response): 16 s on 16 vCPUs (AMD EPYC).", "phonopy, phonon spectrum and thermal properties from given force constants (10 atoms): 6 s on 4 vCPUs (AMD EPYC).", "phonopy, phonon density of states from given force constants (10 atoms): 3 s on 4 vCPUs (AMD EPYC).", "phonopy, phonon dispersion from given force constants (10 atoms): 3 s on 4 vCPUs (AMD EPYC).", "Together these used 10 vCPU-hours."]}}